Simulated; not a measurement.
{"formula": "Ca2ZnGe2O7", "space_group": "P-42_1m", "property": "relaxed structure and formation energy", "method": {"name": "r²SCAN", "program": "dft", "known_error": "On oxides and halides in our tests, it missed measured formation enthalpies by 0.07 eV per atom and volumes by 1% on average. Its competing phases and elements may have used any of our builds. Put on one zero, their energies agreed within 0.13 meV per atom in nine of ten, but about one magnetic run in fifty ended in another state."}, "notes": ["A learned potential took the relaxation's first steps, and DFT finished it. No distortion of lower symmetry was looked for, except any that an order of spins or orbitals brings, so the crystal may be unstable against one.", "The hull is built from a list of measured and predicted phases of these elements, in the same method. Most of those were relaxed by a learned potential and then loosely by DFT, which in a few left the potential's cell as it was.", "A label such as O1 counts that element's sites, in the structure's order.", "The formation energy is relative to fcc Ca, hcp Zn, diamond Ge and O₂ molecules.", "Our list of phases has no other structure of this formula, so none was compared.", "The gap in r²SCAN is typically 20 to 30% too narrow, by our tests."], "structure": {"cell": {"a": 7.959, "c": 5.155}, "sites": [["Ca", "4e", 0.1661, 0.6661, 0.4917], ["Zn", "2a", 0, 0, 0], ["Ge", "4e", 0.3549, 0.8549, 0.0568], ["O", "2c", 0, 0.5, 0.7985], ["O", "4e", 0.3604, 0.8604, 0.7234], ["O", "8f", 0.0864, 0.1732, 0.7747]], "relaxed_in": "r²SCAN", "before_relaxation": {"source": "a measured one from the Crystallography Open Database", "space_group": "P-42_1m", "cell": {"a": 7.95, "c": 5.186}, "sites": [["Ca", "4e", 0.168, 0.668, 0.4962], ["Zn", "2a", 0, 0, 0], ["Ge", "4e", 0.3579, 0.8579, 0.0469], ["O", "2c", 0, 0.5, 0.819], ["O", "4e", 0.36, 0.86, 0.723], ["O", "8f", 0.088, 0.179, 0.783]]}}, "values": {"formation_energy_eV_per_atom": -2.357, "energy_above_hull_meV_per_atom": 29, "cohesive_energy_eV_per_atom": 5.13, "band_gap_eV": 3.69, "gap_is_direct": true, "least_direct_gap_eV": 3.69, "density_g_per_cm3": 4.1, "volume_Å3_per_atom": 13.6, "magnetic_order": "none", "dimensions_of_bonding": 3, "is_polar": false, "nearest_neighbours_Å": {"Ge–O": 1.72, "Zn–O": 1.93, "Ca–O": 2.4}, "neighbours": {"Ca": "8 O at 2.40 to 2.79 Å", "Zn": "4 O at 1.93 Å [ZnO₄ tetrahedron]", "Ge": "4 O (1 at 1.72, 2 at 1.75 and 1 at 1.80 Å) [GeO₄ tetrahedron, angles 99 to 121°]", "O1": "2 Ge at 1.80 Å (131° apart) and 2 Ca at 2.45 Å", "O2": "1 Ge at 1.72 Å and 3 Ca (1 at 2.49 and 2 at 2.68 Å)", "O3": "1 Ge at 1.75 Å, 1 Zn at 1.93 Å (Ge–O–Zn 113°) and 2 Ca at 2.40 and 2.79 Å"}, "shortest_distances_of_other_pairs_Å": {"Zn–Ge": 3.07, "Ca–Ge": 3.09, "Ge–Ge": 3.27, "Ca–Ca": 3.74, "Ca–Zn": 3.9}, "lowest_mixture_of_other_formulas": [{"formula": "CaGeO3", "space_group": "I4_1/a", "share_of_atoms": 0.833, "formation_energy_eV_per_atom": -2.536, "structure_is_from": "the Materials Project"}, {"formula": "ZnO", "space_group": "P6_3mc", "share_of_atoms": 0.167, "formation_energy_eV_per_atom": -1.636, "structure_is_from": "the Materials Project"}], "energy_above_that_mixture_meV_per_atom": 29}, "measured": ["Measured at an unlisted temperature: a = 7.950 Å and c = 5.186 Å (Armbruster et al., American Mineralogist 75, 847, 1990; COD 9001284). The relaxed volume is 0.4% smaller. In the measured cell, the relaxed fractional coordinates put every atom within 0.11 Å of its measured place.", "Measured: volume 13.66 Å³/atom (diffraction)."], "notes_on_the_results": {"notes": ["Through its 8 O, Ca shares a face with 1 Ca, edges with 4 Ca and 3 Ge, and corners with 4 Zn and 3 Ge. Through its 4 O, Zn shares corners with 8 Ca and 4 Ge. Through its 4 O, Ge shares edges with 3 Ca, and corners with 3 Ca, 2 Zn and 1 Ge (Ge–O–Ge 131°).", "The relaxed crystal is itself among the listed phases, one from the Materials Project, and the Materials Project or the COD lists a sample in its space group.", "No moments survive from a start with parallel spins.", "The band gap is direct, at Γ."]}, "run_times": {"relaxation_and_ground_state": ["r²SCAN single point, 2 runs (24 atoms): 27 s (24 k-points, spin-polarised) and 36 s (175 k-points) on 4 vCPUs.", "r²SCAN relaxation (24 atoms, 24 k-points, 5 steps): 25 s on 4 vCPUs (Intel Xeon).", "r²SCAN single point with band energies (24 atoms, 24 k-points, bands at 38 k-points): 17 s on 16 vCPUs (AMD EPYC).", "r²SCAN single point with band energies (24 atoms, 24 k-points, bands at 6 k-points): 18 s on 4 vCPUs (Intel Xeon).", "Together these used 12 vCPU-minutes."]}}